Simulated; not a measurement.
{"material": "amorphous SiO₂/largely crystalline HfO₂ with an oxide layer of 50% Cs and 50% Gd", "family": "dipole layers between amorphous silica and largely crystalline hafnia", "design": {"dopant": "Gd", "codopant": "Cs", "share": 50}, "added_cations_1e14_per_cm2": {"Cs": 3.63, "Gd": 3.63}, "method": "Learned potentials made this structure. NEP89 quenched the two films, and PET-MAD relaxed them, and then, with every mass set to 25 u, melted the middle of the stack at 5000 K, held it at 3200 K for 4.5 ps, cooled it to 1400 K in 9 ps and then to 100 K, and relaxed it. r²SCAN in VASP at 420 eV (PAW, Γ point, dipole correction) then relaxed it for up to 12 steps, towards 0.12 eV/Å. Atoms tagged 0 stayed where the potentials put them, and those tagged 2 moved as one body. A threshold shift is the vacuum step of a blank, which is the same stack with a layer of HfO₂, less this stack's. The learned potential is poor for open 4f shells, so it melted Y in place of Gd, and only the DFT relaxation tells the two apart. There Gd is trivalent, with its 4f electrons held in the core, so their levels are left out of the gap. Our DFT code has no PAW file of Eu, Gd or Yb with 4f in the core, so VASP calculated these cells. The undoped ones are our DFT code's.", "check_against_measurements": "This method missed its check: for six elements, differences between mean shifts were 0.32 V off, where 0.25 was allowed and predicting no change gives 0.44. That supports a large change's direction, and not its size. The other quantities are unchecked. No measured shift was compared for Cs. Measured with Gd alone, in other stacks: about −0.35 V from a cap of unknown dose, though +0.11 V without the gate's silicon overlayer (Caraveo-Frescas et al., Applied Physics Letters, 2012).", "limits": "There is no silicon channel, gate metal or fixed charge, and the layer was put at the interface by hand. The potentials have no explicit long-range electrostatics. PET-MAD's energies favour large dipoles more than r²SCAN's do, so it probably exaggerates differences between layers. The slab's free faces can set its gap. The melt's height is fixed by an assumed volume for each oxide, which the added thickness mostly repeats.", "note": "This is one small glass. Its step scatters from glass to glass by 0.6 to 1.2 V, depending on the layer, so only the mean of many is a prediction. A state's shares are of its weight inside VASP's PAW spheres, and another division would give other shares.", "zero_of_the_shifts": "The blank only adds HfO₂ to HfO₂, which should shift nothing, yet its vacuum step lies 0.26 ± 0.05 V from that of the stack with no layer, for an unknown cause. So the zero of these shifts is unsure by about that much, and those from the blank were mostly more negative than the measured ones.", "threshold_shift_of_all_cells_V": {"mean": -1.103, "standard_error": 0.09, "cells": 126, "mean_from_the_stack_with_no_layer": -0.842}, "r2SCAN": {"vacuum_step_hafnia_less_silica_eV": -1.629, "slab_gap_eV": 4.204, "highest_filled_state_shares": {"O": 0.95, "Si": 0.01, "Hf": 0.02, "Cs": 0.01, "Gd": 0.02}, "lowest_empty_state_shares": {"O": 0.15, "Si": 0.0, "Hf": 0.85, "Cs": 0.0, "Gd": 0.0}, "threshold_shift_V": 0.575, "largest_force_left_eV_per_angstrom": 0.458, "dopants": {"Cs": {"effective_coordination_number": 5.3, "oxygen_bond_angstrom": 3.069, "share_of_its_oxygens_on_Si": 0.58, "share_of_its_oxygens_on_Hf": 0.42}, "Gd": {"effective_coordination_number": 5.54, "oxygen_bond_angstrom": 2.279, "share_of_its_oxygens_on_Si": 0.33, "share_of_its_oxygens_on_Hf": 0.67}}, "Si_O_Si_bridges": 46, "oxygens_on_one_Si": 5, "O_O_bonds": 0}, "structure_from_the_learned_potentials": {"cell_angstrom": [10.5, 10.5, 30.0], "elements": "O Si O O O Si Si Si Si O O Si O O Si O O Si O O O Si O O O O O Si Si Si O O O O O Si O Si O Si O O O Si Si O O O Si Si O O Si O Si O O O O O O Si O O Si O O O O O O Si Hf O O Hf O Hf O Hf O O Hf O Hf O O O O O Hf Hf Hf O O Hf O O O Hf O Hf O Hf O O O O Hf Hf Hf Hf O Hf O O O Hf O O O O O Hf O Hf O O O O Hf O O O O Hf O O O O O Hf O O O O O Cs O O Cs Gd Gd O Gd O Gd Cs Cs O", "tags": "0001011010000111101011011110001101000101110000011001111010000110010101112222112111222211111122212211222211112211122221122121221111122111212222111111111111111111", "positions_angstrom": [[9.705, 2.914, 5.39], [5.353, 4.503, 6.8], [2.316, 9.972, 5.914], [6.886, 3.241, 10.386], [0.91, 6.389, 7.73], [0.06, 7.119, 11.146], [3.236, 9.619, 11.541], [0.956, 6.766, 6.131], [1.434, 5.4, 13.261], [6.154, 0.969, 7.996], [7.594, 1.298, 5.828], [10.492, 2.656, 8.54], [0.578, 3.699, 7.444], [7.279, 8.352, 10.683], [4.247, 1.924, 11.484], [1.34, 7.246, 10.121], [2.617, 9.912, 10.053], [9.18, 1.547, 6.166], [5.618, 10.064, 9.966], [6.654, 5.392, 6.421], [8.252, 1.55, 11.627], [0.485, 9.85, 12.249], [1.204, 1.643, 8.918], [0.132, 0.299, 13.522], [6.617, 10.135, 12.476], [3.696, 0.55, 12.137], [8.766, 3.988, 12.103], [7.882, 5.614, 7.427], [3.874, 9.891, 6.451], [2.011, 6.292, 8.916], [0.318, 5.959, 12.23], [6.656, 6.054, 10.256], [5.508, 2.968, 6.283], [2.841, 5.44, 12.401], [10.183, 0.298, 5.817], [0.75, 9.684, 6.38], [4.953, 0.424, 5.748], [7.78, 7.087, 9.751], [9.308, 1.839, 7.765], [3.296, 4.554, 11.084], [0.322, 0.027, 10.751], [3.084, 3.03, 11.673], [0.666, 5.363, 5.308], [6.073, 1.426, 6.43], [3.725, 6.947, 6.613], [9.153, 5.271, 6.582], [5.13, 4.514, 8.422], [2.373, 4.934, 9.768], [8.417, 3.048, 10.861], [10.303, 4.247, 6.123], [4.221, 5.457, 6.156], [9.742, 3.094, 9.901], [1.238, 0.054, 9.377], [5.616, 2.106, 12.377], [6.217, 4.566, 9.657], [3.804, 10.355, 8.015], [7.556, 1.65, 14.122], [2.442, 7.147, 5.677], [4.506, 8.368, 6.376], [0.769, 9.697, 8.013], [0.193, 8.203, 5.914], [6.047, 9.23, 11.241], [4.555, 8.62, 11.686], [7.91, 7.113, 8.077], [4.909, 0.551, 8.965], [10.154, 8.443, 12.055], [7.689, 4.542, 8.648], [4.388, 1.777, 9.869], [3.37, 6.848, 8.21], [2.002, 9.197, 12.493], [9.269, 6.76, 10.267], [7.0, 1.234, 12.675], [0.984, 6.427, 24.254], [0.976, 2.425, 22.686], [0.984, 4.95, 22.87], [4.482, 1.173, 24.266], [9.634, 3.624, 21.07], [2.72, 10.39, 18.727], [2.734, 5.277, 24.686], [0.989, 2.231, 20.438], [6.532, 4.279, 17.052], [4.425, 8.834, 18.955], [6.232, 3.836, 23.16], [6.234, 0.025, 24.692], [0.98, 1.17, 24.265], [7.98, 10.204, 22.872], [2.689, 1.074, 20.53], [0.951, 3.922, 19.214], [2.786, 8.878, 21.086], [10.018, 6.574, 20.18], [6.223, 4.522, 19.02], [4.459, 2.123, 20.548], [7.983, 6.426, 24.256], [4.479, 7.674, 22.678], [0.982, 10.205, 22.864], [9.593, 4.799, 19.434], [2.731, 2.467, 24.64], [7.977, 2.427, 22.68], [7.68, 0.822, 18.904], [8.413, 3.705, 16.591], [6.235, 7.716, 24.634], [7.982, 1.175, 24.264], [4.483, 10.201, 22.877], [2.732, 3.835, 23.164], [1.027, 1.151, 18.593], [8.144, 3.387, 18.914], [9.764, 1.153, 20.586], [10.152, 2.573, 16.021], [6.232, 9.088, 23.162], [9.731, 9.091, 23.15], [6.18, 10.079, 19.439], [2.908, 4.771, 19.185], [7.799, 8.74, 18.966], [4.483, 6.421, 24.261], [2.726, 7.719, 24.631], [9.725, 2.471, 24.642], [7.978, 7.676, 22.671], [1.037, 7.882, 20.559], [2.471, 6.476, 20.204], [9.733, 5.282, 24.684], [4.482, 4.95, 22.871], [4.443, 3.422, 18.942], [9.733, 7.722, 24.621], [4.292, 7.597, 20.498], [4.479, 2.423, 22.681], [2.731, 9.087, 23.156], [4.82, 5.952, 19.411], [2.564, 5.034, 17.276], [9.716, 8.907, 21.0], [6.191, 8.543, 20.973], [8.131, 7.608, 20.525], [9.734, 0.027, 24.682], [6.232, 5.275, 24.684], [6.25, 3.497, 20.88], [4.655, 0.831, 18.877], [7.968, 2.074, 20.545], [2.728, 0.025, 24.685], [7.641, 5.833, 19.736], [7.982, 4.954, 22.869], [0.984, 7.676, 22.667], [6.229, 2.468, 24.635], [9.73, 3.838, 23.165], [6.192, 0.893, 20.97], [2.702, 0.013, 16.764], [1.037, 3.908, 13.843], [9.615, 5.083, 17.384], [4.861, 4.622, 10.822], [4.814, 2.0, 15.821], [2.814, 3.578, 20.998], [1.208, 8.964, 18.928], [6.405, 5.266, 13.178], [9.659, 10.173, 18.83], [0.733, 0.637, 15.976], [1.451, 6.26, 14.638], [9.557, 2.736, 13.624], [8.675, 4.437, 14.869], [0.882, 4.65, 16.027], [8.902, 8.089, 14.8], [3.55, 7.672, 16.041], [9.851, 9.914, 16.728]]}, "structure_after_r2SCAN": {"cell_angstrom": [10.5, 10.5, 30.0], "elements": "O Si O O O Si Si Si Si O O Si O O Si O O Si O O O Si O O O O O Si Si Si O O O O O Si O Si O Si O O O Si Si O O O Si Si O O Si O Si O O O O O O Si O O Si O O O O O O Si Hf O O Hf O Hf O Hf O O Hf O Hf O O O O O Hf Hf Hf O O Hf O O O Hf O Hf O Hf O O O O Hf Hf Hf Hf O Hf O O O Hf O O O O O Hf O Hf O O O O Hf O O O O Hf O O O O O Hf O O O O O Cs O O Cs Gd Gd O Gd O Gd Cs Cs O", "tags": "0001011010000111101011011110001101000101110000011001111010000110010101112222112111222211111122212211222211112211122221122121221111122111212222111111111111111111", "positions_angstrom": [[9.705, 2.914, 5.39], [5.353, 4.503, 6.8], [2.316, 9.972, 5.914], [6.81, 3.153, 10.281], [0.91, 6.389, 7.73], [0.051, 6.994, 11.086], [3.219, 9.581, 11.519], [0.956, 6.766, 6.131], [1.393, 5.239, 13.192], [6.154, 0.969, 7.996], [7.594, 1.298, 5.828], [10.492, 2.656, 8.54], [0.578, 3.699, 7.444], [7.287, 8.337, 10.648], [4.217, 1.883, 11.467], [1.342, 7.226, 10.111], [2.614, 9.925, 10.043], [9.18, 1.547, 6.166], [5.63, 10.103, 10.004], [6.654, 5.392, 6.421], [8.173, 1.484, 11.591], [0.447, 9.7, 12.14], [1.204, 1.643, 8.918], [0.057, 0.17, 13.355], [6.591, 10.068, 12.506], [3.654, 0.517, 12.143], [8.659, 3.928, 12.026], [7.882, 5.614, 7.427], [3.874, 9.891, 6.451], [2.011, 6.292, 8.916], [0.306, 5.801, 12.128], [6.654, 6.025, 10.268], [5.508, 2.968, 6.283], [2.838, 5.41, 12.411], [10.183, 0.298, 5.817], [0.75, 9.684, 6.38], [4.953, 0.424, 5.748], [7.776, 7.053, 9.742], [9.308, 1.839, 7.765], [3.297, 4.545, 11.074], [0.277, -0.076, 10.676], [3.087, 3.013, 11.648], [0.666, 5.363, 5.308], [6.073, 1.426, 6.43], [3.725, 6.947, 6.613], [9.153, 5.271, 6.582], [5.13, 4.514, 8.422], [2.374, 4.925, 9.762], [8.328, 2.999, 10.787], [10.303, 4.247, 6.123], [4.221, 5.457, 6.156], [9.721, 3.024, 9.914], [1.236, 0.046, 9.353], [5.6, 2.038, 12.364], [6.195, 4.551, 9.657], [3.804, 10.355, 8.015], [7.532, 1.582, 14.156], [2.442, 7.147, 5.677], [4.506, 8.368, 6.376], [0.769, 9.697, 8.013], [0.193, 8.203, 5.914], [6.05, 9.194, 11.224], [4.546, 8.594, 11.649], [7.91, 7.113, 8.077], [4.909, 0.551, 8.965], [10.142, 8.295, 11.993], [7.689, 4.542, 8.648], [4.34, 1.764, 9.855], [3.37, 6.848, 8.21], [1.981, 9.113, 12.433], [9.262, 6.656, 10.208], [6.972, 1.162, 12.689], [0.845, 5.357, 23.748], [0.837, 1.355, 22.18], [0.845, 3.88, 22.365], [4.343, 0.103, 23.761], [9.49, 2.57, 20.587], [2.586, 9.396, 18.267], [2.595, 4.206, 24.181], [0.839, 1.255, 19.928], [6.396, 3.514, 16.596], [4.27, 7.832, 18.484], [6.092, 2.766, 22.654], [6.095, -1.045, 24.187], [0.841, 0.1, 23.76], [7.841, 9.134, 22.366], [2.537, 0.086, 20.026], [0.812, 2.991, 18.756], [2.632, 7.866, 20.599], [9.87, 5.596, 19.673], [6.098, 3.545, 18.573], [4.329, 1.103, 20.058], [7.843, 5.356, 23.751], [4.34, 6.604, 22.173], [0.843, 9.135, 22.359], [9.402, 3.802, 19.014], [2.592, 1.397, 24.135], [7.838, 1.356, 22.175], [7.506, -0.188, 18.431], [8.221, 2.896, 16.004], [6.096, 6.646, 24.128], [7.842, 0.105, 23.759], [4.344, 9.131, 22.372], [2.593, 2.764, 22.659], [0.91, 0.225, 18.087], [7.958, 2.389, 18.408], [9.623, 0.164, 20.052], [10.133, 2.001, 15.608], [6.093, 8.018, 22.656], [9.592, 8.021, 22.645], [6.029, 9.062, 18.97], [2.8, 3.789, 18.772], [7.64, 7.713, 18.464], [4.344, 5.351, 23.756], [2.587, 6.649, 24.126], [9.585, 1.4, 24.137], [7.839, 6.606, 22.166], [0.888, 6.881, 20.062], [2.326, 5.496, 19.719], [9.594, 4.211, 24.179], [4.342, 3.88, 22.366], [4.337, 2.428, 18.474], [9.593, 6.651, 24.116], [4.141, 6.596, 20.021], [4.34, 1.352, 22.176], [2.592, 8.017, 22.651], [4.682, 4.933, 19.034], [2.546, 4.133, 16.88], [9.572, 7.889, 20.521], [6.048, 7.533, 20.488], [7.995, 6.602, 20.034], [9.594, -1.044, 24.176], [6.093, 4.205, 24.179], [6.114, 2.459, 20.411], [4.514, -0.178, 18.415], [7.814, 1.059, 20.041], [2.588, -1.046, 24.18], [7.489, 4.801, 19.38], [7.842, 3.883, 22.363], [0.845, 6.605, 22.162], [6.09, 1.397, 24.13], [9.591, 2.768, 22.66], [6.048, -0.137, 20.496], [2.602, -0.905, 16.339], [1.08, 3.675, 13.572], [9.356, 4.239, 17.082], [4.86, 4.612, 10.823], [4.482, 1.345, 15.614], [2.684, 2.552, 20.519], [1.063, 7.981, 18.439], [6.318, 4.982, 13.248], [9.514, 9.188, 18.34], [0.642, -0.028, 15.654], [1.244, 5.956, 14.634], [9.737, 2.449, 13.278], [8.807, 4.044, 14.631], [0.697, 4.088, 15.836], [8.915, 7.165, 14.496], [3.768, 6.883, 15.64], [9.663, 9.211, 16.219]]}, "run_times": ["melt and quench of 2 cells with the learned potential PET-MAD, 64 runs (160 atoms): 2,176 to 5,678 s each on 4 vCPUs (AMD EPYC, Intel Xeon).", "r²SCAN relaxation in VASP, 126 runs (160 atoms): 1,190 to 7,216 s each on 16 vCPUs (AMD EPYC, Intel Xeon).", "HSE06 single point in VASP, 4 runs (160 atoms): 1,273 to 1,780 s each on 16 vCPUs (AMD EPYC, Intel Xeon)."]}